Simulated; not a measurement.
{"formula": "SrV6O11", "space_group": "Cc", "property": "refractive index and optical absorption", "method": {"name": "r²SCAN+U by independent particles, moved to HSE06's gap, without excitons, local fields, phonons or spin–orbit coupling", "program": "dft", "known_error": "We have no test on magnets, and in our tests on 54 other crystals with direct gaps over 1.2 eV, it missed the refractive index measured below the gap by 3% on average."}, "notes": ["HSE06 can hold up moments and open a false gap in a compound that is really a metal, as many with one d electron or a mixed valence are.", "The onsets share the error of HSE06's gap. In our tests on seven magnetic oxides of Ti or V, HSE06's gap was 0.9 to 2.2 eV wider than the measured one.", "Coordinates of k are in the reciprocal axes of the conventional cell.", "The remaining notes are on the crystal's structure and ground state.", "In our tests on oxides, the gap in r²SCAN with a U missed measured ones by 0.5 eV on average, and was about as often too wide as too narrow.", "r²SCAN+U can choose the wrong magnetic order, or give one to a crystal that really has none.", "With a U, an order of the d orbitals can distort a crystal far more than it really does."], "caution": "Some of these results are doubtful; see the notes after them.", "values": {"refractive_index_at_long_wavelengths": 2.7, "electronic_permittivity": 7.27, "refractive_index_at_589_nm": 2.79, "refractive_index_at_589_nm_by_polarisation": {"along b": 2.39, "at 25° from c": 2.63, "at 25° from a": 3.31}, "birefringence_at_long_wavelengths": 0.274, "birefringence_at_589_nm": 0.922, "abbe_number": null, "onset_of_direct_absorption_at_1_per_μm_eV": 1.5, "onset_above_band_gap_eV": 0.03, "onset_of_direct_absorption_at_10_per_μm_eV": 1.68, "direct_absorption_at_589_nm_per_μm": 25, "efficiency_of_an_ideal_solar_cell_0.5_μm_thick_by_direct_absorption_percent": 30.9}, "structure": {"cell": {"a": 5.865, "b": 9.997, "c": 13.029, "beta": 90.26}, "sites": [["Sr", "4a", 0, 0.1691, 0], ["V", "4a", 0.0009, 0.4993, 0.6049], ["V", "4a", 0.0057, 0.0025, 0.7487], ["V", "4a", 0.0057, 0.1631, 0.4974], ["V", "4a", 0.0069, 0.499, 0.893], ["V", "4a", 0.2531, 0.2481, 0.7483], ["V", "4a", 0.2553, 0.2507, 0.2496], ["O", "4a", 0.0029, 0.1624, 0.3396], ["O", "4a", 0.0041, 0.1622, 0.6572], ["O", "4a", 0.006, 0.3272, 0.1674], ["O", "4a", 0.01, 0.3251, 0.8309], ["O", "4a", 0.0104, 0.3491, 0.4991], ["O", "4a", 0.2326, 0.4223, 0.9997], ["O", "4a", 0.2444, 0.0841, 0.8317], ["O", "4a", 0.2449, 0.085, 0.1671], ["O", "4a", 0.2698, 0.0825, 0.4989], ["O", "4a", 0.2746, 0.4138, 0.3309], ["O", "4a", 0.2761, 0.4141, 0.6697]], "relaxed_in": "r²SCAN+U (U = 1 eV on V)", "starting_structure": "a measured one from the Crystallography Open Database"}, "ground_state": {"method": "r²SCAN+U", "program": "dft", "energy_above_hull_meV_per_atom": 5, "magnetic_order": "ferrimagnetic"}, "notes_on_the_results": {"notes": ["Every transition is moved up by 1.04 eV, which makes the least direct gap 1.49 eV, as in HSE06. That is also its band gap, to within 0.02 eV.", "The transition across r²SCAN+U's least direct gap, at the zone-boundary point k = (0, 1, 0), is weak: its Kane energy 2|p|²/m is 0.04 eV, as a mean over polarisations. No transition at that point up to 3.0 eV higher has a mean Kane energy of 1 eV.", "Some polarisation reaches 1 per μm at 1.49 eV, and at 1.58 eV all of them do, a spread of 0.09 eV.", "Up to 8 eV, the mean ε₂, smoothed, has peaks of 6.6 at 2.1 eV and 4.7 at 5.6 eV.", "Light of 589 nm lies above the direct gap, so the index there is the real part of a complex one, which we haven't tested and which can change fast with the wavelength. The mean index doesn't rise from 656 nm to 486, where it is 3.30 and 2.26, so it has no Abbe number.", "Sunlight (AM1.5G) offers 30.1 mA/cm² above the band gap of 1.47 eV, of which a film 500 nm thick on a mirror, with no reflection at its front, absorbs 28.7. With only the radiative loss of a perfect absorber with that gap, a film's efficiency would be 30.9%. That is as uncertain as the absorption near the edge.", "The shift exceeds the gap that it corrects, so the strength of the absorption near the edge is uncertain. Where that absorption is strong, the index is uncertain too, even at long wavelengths. In a magnet one shift for all transitions is crude, and those within an ion's own shell, which colour many such crystals, are missing.", "The remaining notes are on the crystal's structure and ground state.", "The crystal's structure is within 0.1 Å of space group Ama2.", "The crystal's relaxation began in space group P6_3mc with 36 atoms in the primitive cell, and didn't keep that symmetry."]}, "run_times": {"this_property": ["HSE06 single point with band energies (36 atoms, 30 k-points, bands at 3 k-points, spin-polarised): 15 min on 32 vCPUs (AMD EPYC).", "r²SCAN+U single point with independent-particle optics, 2 runs (36 atoms, 120 k-points, spin-polarised): 7.5 min (1 k-point for the optics, 111 empty bands) and 31 min (161 empty bands) on 16 vCPUs (Intel Xeon).", "Together these used 18 vCPU-hours."]}}